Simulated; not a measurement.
{"formula": "ZrTiMo14", "space_group": "Cmmm", "property": "relaxed structure and formation energy", "method": {"name": "r²SCAN", "program": "dft", "known_error": "On alloys and other crystals with few anions or none in our tests, it missed measured formation enthalpies by 0.05 eV per atom and volumes by 1.5% on average. Its competing phases and elements may have used any of our builds. Put on one zero, their energies agreed within 0.13 meV per atom in nine of ten, but about one magnetic run in fifty ended in another state."}, "notes": ["A learned potential took the relaxation's first steps, and DFT finished it. No distortion of lower symmetry was looked for, except any that an order of spins or orbitals brings, so the crystal may be unstable against one.", "The hull is built from a list of measured and predicted phases of these elements, in the same method. Most of those were relaxed by a learned potential and then loosely by DFT, which in a few left the potential's cell as it was.", "In our tests the cohesive energies of 22 transition metals missed by 0.4 eV per atom on average, and a compound carries its elements' errors in proportion.", "The states at the Fermi level are averaged over about 0.1 eV.", "A label such as Mo1 counts that element's sites, in the structure's order.", "The formation energy is relative to ω-Zr (lower in r²SCAN than its usual form), ω-Ti (lower in r²SCAN than its usual form) and bcc Mo.", "Our list of phases has no other structure of this formula, so none was compared."], "structure": {"cell": {"a": 6.332, "b": 8.976, "c": 8.975}, "sites": [["Zr", "2a", 0, 0, 0], ["Ti", "2b", 0.5, 0, 0], ["Mo", "2c", 0.5, 0, 0.5], ["Mo", "2d", 0, 0, 0.5], ["Mo", "4e", 0.25, 0.25, 0], ["Mo", "4f", 0.25, 0.25, 0.5], ["Mo", "8n", 0, 0.2519, 0.2513], ["Mo", "8o", 0.2522, 0, 0.2583]], "relaxed_in": "r²SCAN", "before_relaxation": {"source": "a calculated one from the Alexandria database", "space_group": "Cmmm", "cell": {"a": 6.349, "b": 9.018, "c": 9.012}, "sites": [["Zr", "2a", 0, 0, 0], ["Ti", "2b", 0.5, 0, 0], ["Mo", "2c", 0.5, 0, 0.5], ["Mo", "2d", 0, 0, 0.5], ["Mo", "4e", 0.25, 0.25, 0], ["Mo", "4f", 0.25, 0.25, 0.5], ["Mo", "8n", 0, 0.2516, 0.2512], ["Mo", "8o", 0.2524, 0, 0.2573]]}}, "values": {"formation_energy_eV_per_atom": -0.034, "energy_above_hull_meV_per_atom": 39, "cohesive_energy_eV_per_atom": 5.61, "band_gap_eV": 0.0, "states_at_fermi_level_per_eV_per_atom": 0.5, "unenhanced_sommerfeld_coefficient_mJ_per_K2_per_mol_of_atoms": 1.17, "density_g_per_cm3": 9.65, "volume_Å3_per_atom": 15.94, "magnetic_order": "none", "dimensions_of_bonding": 3, "is_polar": false, "nearest_neighbours_Å": {"Mo–Mo": 2.68, "Ti–Mo": 2.75, "Zr–Mo": 2.75}, "neighbours": {"Zr": "12 Mo (4 at 2.75, 4 at 2.82 and 4 at 3.19 Å) and 2 Ti at 3.17 Å", "Ti": "12 Mo (4 at 2.75, 4 at 2.80 and 4 at 3.17 Å) and 2 Zr at 3.17 Å", "Mo1, Mo2 and Mo4": "14 Mo (8 at 2.68 to 2.75 and 6 at 3.12 to 3.18 Å)", "Mo3": "2 Zr at 2.75 Å, 2 Ti at 2.75 Å and 10 Mo (4 at 2.76, 2 at 3.17 and 4 at 3.23 Å)", "Mo5": "12 Mo (8 at 2.72 to 2.77 and 4 at 3.15 to 3.18 Å), 1 Ti at 3.17 Å and 1 Zr at 3.19 Å", "Mo6": "12 Mo (6 at 2.68 to 2.77 and 6 at 3.12 to 3.23 Å), 1 Ti at 2.80 Å and 1 Zr at 2.82 Å"}, "lowest_mixture_of_other_formulas": [{"formula": "TiMo15", "space_group": "Cmmm", "share_of_atoms": 0.571, "formation_energy_eV_per_atom": -0.049, "structure_is_by_analogy": true}, {"formula": "TiMo8", "space_group": "I4/mmm", "share_of_atoms": 0.241, "formation_energy_eV_per_atom": -0.084, "structure_is_from": "OQMD"}, {"formula": "ZrMo2", "space_group": "Fd-3m", "share_of_atoms": 0.188, "formation_energy_eV_per_atom": -0.13, "structure_is_from": "the Materials Project"}], "energy_above_that_mixture_meV_per_atom": 39}, "notes_on_the_results": {"notes": ["No lower state came from starting with parallel spins."]}, "run_times": {"relaxation_and_ground_state": ["The learned potential PET-MAD, first guess at the structure, which DFT may not use (16 atoms): 21 s on 4 vCPUs (AMD EPYC).", "r²SCAN single point, 2 runs (16 atoms): 22 s (144 k-points, light settings) and 24 s (32 k-points, spin-polarised) on 4 vCPUs.", "r²SCAN single point, 3 runs (16 atoms): from 11 s (144 k-points, spin-polarised, light settings) to 22 s (864 k-points) on 16 vCPUs (AMD EPYC), summing to 45 s.", "r²SCAN relaxation, 2 runs (16 atoms): 13 s (144 k-points, 6 steps) and 36 s (864 k-points, 4 steps) on 16 vCPUs (AMD EPYC).", "r²SCAN single point with band energies (16 atoms, 180 k-points, bands at 154 k-points): 22 s on 16 vCPUs (AMD EPYC).", "Together these used 35 vCPU-minutes."]}}